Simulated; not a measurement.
{"formula": "LiAgPuF6", "space_group": "P-31c", "property": "refractive index and optical absorption", "method": {"name": "r²SCAN by independent particles, moved to HSE06's gap, without excitons, local fields, phonons or spin–orbit coupling", "program": "dft", "known_error": "We have no test on magnets, and in our tests on 54 other crystals with direct gaps over 1.2 eV, it missed the refractive index measured below the gap by 3% on average."}, "notes": ["Spin–orbit coupling, which is left out, splits a partly filled f shell, and may change the gap and this spectrum markedly.", "The onsets share the error of HSE06's gap. We have no test on such magnets, and in our tests on four magnetic dioxides of actinides HSE06 missed the measured gap by 0.3 eV on average.", "The remaining notes are on the crystal's structure and ground state.", "A partly filled 5f shell has several states in r²SCAN, and a calculation can end in one that is up to 0.1 eV per atom above the lowest, with another gap and another ranking of the magnetic orders.", "r²SCAN puts the filled 5f levels of plutonium too high and the empty ones too low, so the real gap may be much wider than r²SCAN's, as it was by 1.5 to 2 eV in our tests of three dioxides.", "r²SCAN can choose the wrong magnetic order, or give one to a crystal that really has none."], "caution": "Some of these results are doubtful; see the notes after them.", "structure": {"cell": {"a": 5.602, "c": 9.837}, "sites": [["Li", "2c", "1/3", "2/3", 0.25], ["Ag", "2b", 0, 0, 0], ["Pu", "2d", "2/3", "1/3", 0.25], ["F", "12i", 0.0174, 0.3706, 0.1385]], "relaxed_in": "r²SCAN", "starting_structure": "a calculated one from the Alexandria database"}, "values": {"refractive_index_at_long_wavelengths": 1.6, "electronic_permittivity": 2.56, "refractive_index_at_589_nm": 1.63, "refractive_index_at_589_nm_by_polarisation": {"across c": 1.65, "along c": 1.61}, "birefringence_at_long_wavelengths": 0.053, "birefringence_at_589_nm": 0.059, "abbe_number": 18, "onset_of_direct_absorption_at_1_per_μm_eV": 3.11, "onset_above_band_gap_eV": 0.02, "onset_of_direct_absorption_at_10_per_μm_eV": 3.31, "direct_absorption_at_589_nm_per_μm": 0, "efficiency_of_an_ideal_solar_cell_0.5_μm_thick_by_direct_absorption_percent": 3.3}, "ground_state": {"method": "r²SCAN", "program": "dft", "energy_above_hull_meV_per_atom": 85, "magnetic_order": "ferromagnetic", "kind_of_order_is_decided_in_this_method": false}, "notes_on_the_results": {"notes": ["Every transition is moved up by 1.85 eV, which makes the least direct gap 3.09 eV, as in HSE06. That is also its band gap.", "The transition across r²SCAN's least direct gap, at M, is forbidden or nearly so: its Kane energy 2|p|²/m is under 0.01 eV. No transition at that point up to 3.0 eV higher has a mean Kane energy of 1 eV.", "The polarisations' onsets lie close together: their spread, from where one reaches 1 per μm to where all do, is 0.05 eV.", "Up to 10 eV, the mean ε₂, smoothed by 0.1 eV, has peaks of 0.72 at 3.4 eV, 0.54 at 4.0 eV, 0.47 at 4.7 eV and 2.3 at 9.0 eV.", "Sunlight (AM1.5G) offers 1.4 mA/cm² above the band gap of 3.09 eV, of which a film 500 nm thick on a mirror, with no reflection at its front, absorbs 1.3. With only the radiative loss of a perfect absorber with that gap, a film's efficiency would be 3.3%. That is as uncertain as the absorption near the edge.", "The shift exceeds the gap that it corrects, so the strength of the absorption near the edge is uncertain. Where that absorption is strong, the index is uncertain too, even at long wavelengths. In a magnet one shift for all transitions is crude, and those within an ion's own shell, which colour many such crystals, are missing. Its magnetic order, with its orbitals, has less symmetry than the given structure, and so adds to any difference between polarisations. Domains, or warmth, would average that part out. With Pu, spin–orbit coupling could lower the edge by anything from almost nothing to about 1.2 eV, and no value from this spectrum is corrected for that. If p, d or f levels of Pu form a band edge, spin–orbit coupling mixes them, which can brighten a weak or forbidden transition, though not one that parity forbids. r²SCAN misplaces the f levels of Pu, so the transitions from or to them are unreliable.", "The order of its spins splits polarisations that the given structure makes alike, so the spread of the onsets is unsure, and the birefringence may owe something to that order.", "The remaining notes are on the crystal's structure and ground state.", "The ground state's moments on plutonium are the spins alone, without the orbital moments that spin–orbit coupling brings. The real moments on plutonium, and their order, may be quite different, or they may vanish.", "The magnetic order is undecided, since the lowest states are too close to rank with confidence.", "The gap depends on the order: in r²SCAN and on the same k-points, another state, with opposed spins and no net moment, has a gap that is 0.09 eV wider.", "A distortion to a lower symmetry strains the crystal by up to 1.6% and shifts atoms by up to 0.05 Å, which is averaged out in the structure that is given."]}, "run_times": {"this_property": ["HSE06 single point with band energies, 2 runs (18 atoms, 30 k-points, bands at 5 k-points, spin-polarised): 8.3 to 8.5 min each on 16 vCPUs (Intel Xeon).", "PBEsol+U single point, 2 runs (18 atoms, 12 k-points, spin-polarised): 16 to 22 s each on 4 vCPUs (Intel Xeon).", "PBEsol+U search for the lowest filling of the orbitals (18 atoms, 12 k-points, spin-polarised, light settings): 85 s on 4 vCPUs (Intel Xeon).", "r²SCAN single point with independent-particle optics, 2 runs (18 atoms, 160 k-points, spin-polarised): 70 s (1 k-point for the optics, 48 empty bands) and 14 min (81 empty bands, k·p interpolation between the k-points) on 16 vCPUs (Intel Xeon).", "Together these used 8.6 vCPU-hours."]}}